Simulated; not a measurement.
{"material": "amorphous SiO₂/largely crystalline HfO₂ with an oxide layer of 75% Zr and 25% Pr", "family": "dipole layers between amorphous silica and largely crystalline hafnia", "design": {"dopant": "Pr", "codopant": "Zr", "share": 75}, "added_cations_1e14_per_cm2": {"Pr": 1.81, "Zr": 5.44}, "method": "Learned potentials made this structure. NEP89 quenched the two films, and PET-MAD relaxed them, and then, with every mass set to 25 u, melted the middle of the stack at 5000 K, held it at 3200 K for 4.5 ps, cooled it to 1400 K in 9 ps and then to 100 K, and relaxed it. r²SCAN in our DFT code at 500 eV (PAW, Γ point, dipole correction) then relaxed it for up to 12 steps, towards 0.12 eV/Å. Atoms tagged 0 stayed where the potentials put them, and those tagged 2 moved as one body. The undoped stacks' and crystalline oxides' values were calculated beforehand in our DFT code, with the same PAW files. A threshold shift is the vacuum step of a blank, which is the same stack with a layer of HfO₂, less this stack's. The learned potential is poor for open 4f shells, so it melted La in place of Pr, and only the DFT relaxation tells the two apart. There Pr is trivalent, with its 4f electrons held in the core, so their levels are left out of the gap.", "check_against_measurements": "This method missed its check: for six elements, differences between mean shifts were 0.32 V off, where 0.25 was allowed and predicting no change gives 0.44. That supports a large change's direction, and not its size. The other quantities are unchecked. No measured shift was compared for Pr. No measured shift was compared for Zr.", "limits": "There is no silicon channel, gate metal or fixed charge, and the layer was put at the interface by hand. The potentials have no explicit long-range electrostatics. PET-MAD's energies favour large dipoles more than r²SCAN's do, so it probably exaggerates differences between layers. The slab's free faces can set its gap. The melt's height is fixed by an assumed volume for each oxide, which the added thickness mostly repeats.", "note": "This is one small glass. Its step scatters from glass to glass by 0.6 to 1.2 V, depending on the layer, so only the mean of many is a prediction. A state's shares are as our DFT code divides it among the atoms, and another division would give other shares.", "caution": "Some of these results are doubtful; see the notes after them.", "zero_of_the_shifts": "The blank only adds HfO₂ to HfO₂, which should shift nothing, yet its vacuum step lies 0.26 ± 0.05 V from that of the stack with no layer, for an unknown cause. So the zero of these shifts is unsure by about that much, and those from the blank were mostly more negative than the measured ones.", "threshold_shift_of_all_cells_V": {"mean": -0.261, "standard_error": 0.068, "cells": 128, "mean_from_the_stack_with_no_layer": 0.004}, "r2SCAN": {"vacuum_step_hafnia_less_silica_eV": -1.557, "slab_gap_eV": 4.316, "highest_filled_state_shares": {"Si": 0.0, "O": 0.96, "Hf": 0.04, "Zr": 0.0, "Pr": 0.0}, "lowest_empty_state_shares": {"Si": 0.01, "O": 0.42, "Hf": 0.39, "Zr": 0.17, "Pr": 0.01}, "threshold_shift_V": 0.184, "largest_force_left_eV_per_angstrom": 0.068, "dopants": {"Pr": {"effective_coordination_number": 5.4, "oxygen_bond_angstrom": 2.407, "share_of_its_oxygens_on_Si": 0.5, "share_of_its_oxygens_on_Hf": 0.3}, "Zr": {"effective_coordination_number": 5.56, "oxygen_bond_angstrom": 2.106, "share_of_its_oxygens_on_Si": 0.5, "share_of_its_oxygens_on_Hf": 0.5}}, "Si_O_Si_bridges": 37, "oxygens_on_one_Si": 22, "O_O_bonds": 0}, "structure_from_the_learned_potentials": {"cell_angstrom": [10.5, 10.5, 29.0], "elements": "Si Si Si O Si O Si O O O O Si Si Si Si O O Si O Si Si O O Si O Si O O Si O O Si O Si O Si Si O Si Si Si O O O O O O O O Si O O O O Si O O O O O O O O O O O O O O O O O O Hf Hf O O O O O O O O O Hf O O O O O O O O Hf O O O Hf O Hf O O Hf O Hf Hf Hf O O O Hf O O Hf Hf O O Hf O O Hf Hf O O O Hf Hf O O Hf Hf O Hf O O O O Hf Hf O O Hf O O Zr O Zr Zr O O O O Zr O O O Pr Zr O O O O Pr O O O Zr", "tags": "10111100011101110101110110100110100001000111000001010100100100000101011121111211211122212221211122121122112222222211222211212111121121211212122111111111111111111111111", "positions_angstrom": [[4.386, 6.996, 10.58], [4.583, 10.281, 6.051], [8.438, 5.128, 11.17], [8.117, 1.792, 12.152], [8.65, 3.2, 16.866], [8.276, 3.964, 10.036], [7.96, 3.932, 8.436], [3.571, 0.845, 5.293], [2.392, 4.998, 7.555], [1.472, 3.505, 13.332], [5.683, 6.9, 9.592], [9.966, 9.1, 11.617], [2.43, 1.911, 5.81], [9.723, 0.559, 15.302], [4.168, 2.41, 10.404], [10.437, 0.17, 11.712], [4.439, 0.126, 7.654], [1.369, 2.758, 14.77], [9.932, 1.533, 7.309], [6.63, 8.834, 16.954], [8.898, 0.717, 11.318], [4.229, 8.398, 11.444], [4.771, 2.489, 8.831], [4.772, 8.671, 12.977], [2.872, 2.485, 15.323], [3.667, 1.329, 8.455], [3.087, 6.612, 9.695], [2.744, 3.464, 5.381], [8.448, 7.494, 6.607], [5.155, 8.894, 16.285], [2.875, 5.249, 16.329], [3.612, 7.319, 6.338], [4.562, 5.928, 11.821], [7.721, 10.218, 5.869], [0.664, 5.128, 5.689], [2.115, 6.365, 8.386], [6.062, 6.389, 8.076], [1.949, 3.08, 17.959], [2.249, 4.91, 5.93], [8.604, 1.15, 8.163], [9.87, 1.815, 5.705], [10.346, 9.78, 16.044], [8.899, 0.898, 9.715], [8.735, 6.463, 10.217], [9.361, 3.34, 5.368], [0.924, 1.578, 5.24], [7.606, 2.42, 7.978], [9.434, 7.773, 7.885], [8.337, 8.736, 5.567], [9.886, 7.196, 9.33], [4.711, 6.505, 7.216], [3.176, 3.639, 10.781], [7.852, 10.403, 7.482], [8.325, 9.61, 11.637], [9.651, 4.77, 6.111], [9.295, 4.494, 7.684], [0.646, 6.249, 9.024], [6.132, 10.405, 5.524], [3.072, 6.178, 5.281], [4.713, 10.161, 13.582], [4.128, 8.732, 5.751], [7.008, 7.414, 7.301], [8.808, 6.131, 5.777], [6.715, 4.896, 8.066], [2.352, 7.602, 7.347], [9.663, 4.989, 12.232], [8.712, 0.802, 5.126], [10.434, 8.426, 10.25], [2.51, 1.845, 7.437], [5.174, 2.149, 11.603], [4.646, 3.357, 18.078], [6.345, 8.133, 12.9], [8.645, 1.671, 23.801], [8.928, 6.908, 19.737], [8.311, 10.111, 19.71], [7.106, 5.19, 12.093], [1.977, 8.788, 19.522], [8.615, 3.422, 21.846], [2.083, 4.998, 19.49], [10.306, 6.385, 15.556], [0.96, 8.657, 23.874], [7.321, 8.274, 19.921], [1.309, 6.835, 18.136], [8.29, 4.52, 16.049], [4.77, 5.159, 22.331], [8.649, 8.663, 23.81], [8.612, 10.41, 21.854], [9.928, 8.14, 12.924], [5.889, 3.412, 22.034], [3.399, 1.664, 23.813], [8.618, 6.921, 21.845], [9.879, 10.461, 18.513], [0.645, 6.915, 22.045], [0.633, 1.632, 18.662], [5.485, 2.007, 15.938], [9.8, 5.097, 20.203], [3.401, 8.654, 23.801], [7.359, 6.912, 23.427], [0.565, 3.928, 15.58], [10.025, 5.167, 22.332], [7.005, 10.104, 17.922], [7.372, 5.48, 19.544], [7.354, 3.417, 23.427], [3.366, 6.893, 21.853], [5.839, 6.884, 19.474], [0.708, 8.843, 17.668], [10.025, 8.662, 22.344], [3.36, 10.416, 21.856], [3.36, 3.403, 21.847], [3.399, 5.15, 23.807], [10.026, 1.665, 22.339], [0.958, 1.665, 23.869], [0.956, 5.165, 23.865], [7.357, 10.414, 23.435], [3.303, 3.382, 19.636], [4.715, 4.08, 13.778], [0.637, 3.415, 22.048], [2.11, 10.41, 23.444], [6.21, 8.66, 23.858], [0.638, 10.412, 22.061], [2.794, 6.914, 19.698], [8.494, 3.505, 19.774], [6.204, 5.163, 23.856], [1.911, 6.024, 13.044], [8.646, 5.171, 23.798], [8.438, 6.544, 16.218], [3.229, 10.37, 19.666], [4.158, 6.916, 18.202], [8.575, 0.074, 14.256], [2.109, 6.906, 23.438], [8.124, 8.643, 13.714], [1.837, 0.169, 17.846], [4.768, 1.664, 22.337], [9.824, 8.645, 20.282], [6.206, 1.67, 23.86], [9.872, 2.001, 20.205], [2.109, 1.602, 20.014], [4.777, 8.658, 22.334], [1.224, 4.922, 17.44], [5.884, 10.414, 22.05], [9.864, 3.49, 17.997], [2.109, 3.411, 23.436], [5.891, 6.909, 22.036], [7.347, 1.45, 19.835], [3.154, 4.535, 12.504], [4.661, 1.705, 20.155], [5.962, 5.968, 13.545], [0.276, 5.373, 13.814], [7.857, 6.617, 14.262], [5.448, 5.611, 15.625], [8.972, 1.787, 16.151], [4.524, 8.497, 20.209], [3.887, 7.152, 16.159], [4.283, 7.49, 14.055], [4.394, 0.249, 18.076], [4.583, 5.34, 20.225], [6.241, 1.711, 13.424], [5.874, 1.611, 18.398], [3.212, 1.086, 9.991], [7.738, 8.595, 15.768], [9.375, 7.466, 17.833], [2.392, 8.482, 16.33], [3.459, 0.133, 15.944], [6.703, 7.307, 17.591], [0.566, 1.352, 14.728], [7.442, 3.03, 17.948], [4.479, 3.773, 15.998]]}, "structure_after_r2SCAN": {"cell_angstrom": [10.5, 10.5, 29.0], "elements": "Si Si Si O Si O Si O O O O Si Si Si Si O O Si O Si Si O O Si O Si O O Si O O Si O Si O Si Si O Si Si Si O O O O O O O O Si O O O O Si O O O O O O O O O O O O O O O O O O Hf Hf O O O O O O O O O Hf O O O O O O O O Hf O O O Hf O Hf O O Hf O Hf Hf Hf O O O Hf O O Hf Hf O O Hf O O Hf Hf O O O Hf Hf O O Hf Hf O Hf O O O O Hf Hf O O Hf O O Zr O Zr Zr O O O O Zr O O O Pr Zr O O O O Pr O O O Zr", "tags": "10111100011101110101110110100110100001000111000001010100100100000101011121111211211122212221211122121122112222222211222211212111121121211212122111111111111111111111111", "positions_angstrom": [[4.424, 7.014, 10.537], [4.583, 10.281, 6.051], [8.585, 5.12, 11.124], [8.064, 1.749, 12.071], [8.93, 3.19, 16.587], [8.341, 3.962, 10.01], [7.96, 3.932, 8.436], [3.571, 0.845, 5.293], [2.392, 4.998, 7.555], [1.661, 3.334, 13.046], [5.727, 6.918, 9.573], [10.175, 9.186, 11.508], [2.43, 1.911, 5.81], [10.028, 0.492, 15.111], [3.956, 2.596, 10.292], [10.54, 0.281, 11.615], [4.439, 0.126, 7.654], [1.667, 2.627, 14.501], [9.932, 1.533, 7.309], [6.846, 8.831, 16.722], [8.958, 0.728, 11.28], [4.349, 8.442, 11.358], [4.771, 2.489, 8.831], [4.961, 8.709, 12.857], [3.196, 2.455, 15.018], [3.667, 1.329, 8.455], [3.104, 6.675, 9.675], [2.744, 3.464, 5.381], [8.448, 7.494, 6.607], [5.371, 8.894, 16.066], [3.119, 5.24, 16.085], [3.612, 7.319, 6.338], [4.674, 5.931, 11.748], [7.721, 10.218, 5.869], [0.664, 5.128, 5.689], [2.115, 6.365, 8.386], [6.062, 6.389, 8.076], [2.189, 3.101, 17.675], [2.249, 4.91, 5.93], [8.604, 1.15, 8.163], [9.87, 1.815, 5.705], [10.549, 9.668, 15.832], [8.935, 0.904, 9.689], [8.822, 6.51, 10.248], [9.361, 3.34, 5.368], [0.924, 1.578, 5.24], [7.606, 2.42, 7.978], [9.434, 7.773, 7.885], [8.337, 8.736, 5.567], [9.941, 7.229, 9.315], [4.711, 6.505, 7.216], [3.038, 3.91, 10.475], [7.852, 10.403, 7.482], [8.496, 9.592, 11.536], [9.651, 4.77, 6.111], [9.295, 4.494, 7.684], [0.656, 6.228, 9.023], [6.132, 10.405, 5.524], [3.072, 6.178, 5.281], [4.887, 10.222, 13.422], [4.128, 8.732, 5.751], [7.008, 7.414, 7.301], [8.808, 6.131, 5.777], [6.715, 4.896, 8.066], [2.352, 7.602, 7.347], [9.849, 4.915, 12.11], [8.712, 0.802, 5.126], [10.575, 8.497, 10.129], [2.51, 1.845, 7.437], [4.688, 2.531, 11.71], [4.913, 3.397, 17.851], [6.527, 8.16, 12.802], [8.854, 1.7, 23.514], [9.137, 6.94, 19.461], [8.52, 10.14, 19.431], [7.257, 5.149, 12.046], [2.206, 8.817, 19.28], [8.824, 3.45, 21.559], [2.286, 5.02, 19.217], [10.574, 6.119, 15.56], [1.169, 8.686, 23.587], [7.536, 8.305, 19.673], [1.573, 6.868, 17.858], [8.483, 4.427, 15.682], [4.978, 5.188, 22.044], [8.857, 8.692, 23.523], [8.821, 10.439, 21.567], [10.212, 8.242, 12.812], [6.098, 3.441, 21.747], [3.608, 1.692, 23.526], [8.827, 6.95, 21.558], [10.114, 10.48, 18.277], [0.854, 6.944, 21.758], [0.858, 1.673, 18.372], [5.75, 2.041, 15.702], [10.024, 5.141, 19.929], [3.609, 8.683, 23.514], [7.568, 6.941, 23.14], [0.844, 3.764, 15.331], [10.234, 5.196, 22.045], [7.229, 10.115, 17.663], [7.589, 5.476, 19.262], [7.562, 3.446, 23.14], [3.575, 6.921, 21.566], [6.052, 6.91, 19.227], [0.918, 8.85, 17.468], [10.234, 8.691, 22.056], [3.568, 10.445, 21.569], [3.569, 3.432, 21.56], [3.607, 5.179, 23.52], [10.234, 1.693, 22.052], [1.167, 1.694, 23.582], [1.164, 5.194, 23.578], [7.565, 10.443, 23.148], [3.508, 3.408, 19.356], [5.032, 4.128, 13.692], [0.846, 3.443, 21.761], [2.319, 10.439, 23.157], [6.418, 8.689, 23.571], [0.847, 10.441, 21.774], [3.011, 6.931, 19.432], [8.719, 3.572, 19.489], [6.413, 5.192, 23.569], [2.17, 5.853, 13.1], [8.854, 5.2, 23.51], [8.621, 6.476, 16.017], [3.436, 10.414, 19.391], [4.389, 6.943, 17.953], [8.854, 0.081, 14.082], [2.317, 6.935, 23.15], [8.362, 8.664, 13.551], [2.058, 0.202, 17.584], [4.977, 1.693, 22.049], [10.052, 8.653, 19.991], [6.415, 1.698, 23.573], [10.082, 2.054, 19.898], [2.302, 1.634, 19.748], [4.985, 8.687, 22.047], [1.402, 4.959, 17.158], [6.093, 10.442, 21.763], [10.094, 3.639, 17.711], [2.318, 3.439, 23.148], [6.1, 6.938, 21.749], [7.534, 1.452, 19.58], [3.389, 4.398, 12.354], [4.856, 1.729, 19.886], [6.158, 6.011, 13.435], [0.484, 5.204, 13.706], [8.189, 6.63, 14.058], [5.737, 5.698, 15.49], [9.41, 1.753, 16.01], [4.748, 8.521, 19.934], [4.025, 7.181, 15.946], [4.436, 7.543, 13.904], [4.626, 0.276, 17.822], [4.784, 5.366, 19.95], [6.163, 1.822, 13.288], [6.109, 1.626, 18.139], [3.103, 1.196, 9.966], [7.964, 8.575, 15.564], [9.599, 7.469, 17.569], [2.599, 8.544, 16.093], [3.679, 0.138, 15.728], [6.952, 7.314, 17.38], [0.943, 1.175, 14.546], [7.732, 2.99, 17.669], [4.739, 3.845, 15.817]]}, "notes_on_the_results": {"known_limit": "Where our DFT code holds a lanthanide's 4f shell in the core, it uses pslibrary's PAW files with an added f projector. That projector was set by agreement with VASP, so a repeat in VASP isn't wholly independent. "}, "run_times": ["melt and quench of 2 cells with the learned potential PET-MAD, 64 runs (167 atoms): 2,138 to 7,939 s each on 4 vCPUs (AMD EPYC, Intel Xeon).", "r²SCAN relaxation in our DFT code, 128 runs (167 atoms): 136 to 1,283 s each on 16 vCPUs (AMD EPYC, Intel Xeon).", "HSE06 single point in our DFT code, 4 runs (167 atoms): 531 to 1,352 s each on 16 vCPUs (AMD EPYC, Intel Xeon)."]}